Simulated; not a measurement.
{"formula": "ScVPt2Sn2", "space_group": "Pmn2_1", "property": "effective masses", "method": {"name": "r²SCAN without spin–orbit coupling or phonons, as the bare bands' conductivity masses, averaged over each edge's carriers at 300 K", "program": "The DFT code and BoltzTraP2 26.3.1", "known_error": "We have no test on magnets or on bands as narrow as its electrons', whose masses depend strongly on the functional, and whose real carriers often hop as small polarons."}, "notes": ["A carrier's mass is the harmonic mean over directions.", "The distance to the next band is the least at one k-point, among the states within 0.1 eV of the edge.", "The masses are averaged over magnetic domains.", "Spin–orbit coupling on its heavy atoms can change the masses markedly.", "The moments are held in their order, which a real crystal may have lost at 300 K. Another order, even of nearly the same energy, can halve or double a heavy mass.", "The remaining notes are on the crystal's structure and ground state.", "In an intermetallic compound, boride, carbide or silicide of a transition metal, the gap in r²SCAN can be too wide as well as too narrow.", "r²SCAN can choose the wrong magnetic order, or give one to a crystal that really has none."], "caution": "Some of these results are doubtful; see the notes after them.", "structure": {"cell": {"a": 4.424, "b": 8.802, "c": 6.247}, "sites": [["Sc", "2a", 0, 0.1239, 0], ["V", "2a", 0, 0.625, 0.0097], ["Pt", "2a", 0, 0.3842, 0.2646], ["Pt", "2a", 0, 0.8624, 0.2436], ["Sn", "2a", 0, 0.1262, 0.4949], ["Sn", "2a", 0, 0.624, 0.5198]], "relaxed_in": "r²SCAN", "starting_structure": "a calculated one from the Open Quantum Materials Database"}, "values": {"electron_mass_mₑ": 4.2, "electron_masses_by_direction_mₑ": {"along a": 3.4, "along c": 3.8, "along b": 6.5}, "electron_density_of_states_mass_mₑ": 4.5, "effective_density_of_conduction_states_at_300_K_per_cm3": 2.4e+20, "distance_to_the_next_conduction_band_of_its_spin_eV": 0.0, "hole_mass_mₑ": 2.6, "hole_masses_by_direction_mₑ": {"along a": 1.7, "along c": 3.1, "along b": 3.9}, "hole_density_of_states_mass_mₑ": 4.9, "effective_density_of_valence_states_at_300_K_per_cm3": 2.8e+20, "distance_to_the_next_valence_band_of_its_spin_eV": 0.0}, "ground_state": {"method": "r²SCAN", "program": "dft", "energy_above_hull_meV_per_atom": 0, "magnetic_order": "antiferromagnetic"}, "notes_on_the_results": {"notes": ["The real crystal may be a metal, without these band edges.", "The magnetic cell is twice as large as the crystal's primitive cell. That folds the bands, so the next band can be the same one, brought from another wavevector.", "The remaining notes are on the crystal's structure and ground state.", "In its magnetic order, a distortion shifts atoms by up to 0.01 Å, which is averaged out in the structure that is given.", "The ground state's band edges weren't searched for again with spin–orbit coupling, so its gap with that may be too wide."]}, "run_times": {"this_property": ["r²SCAN single point with band energies, 6 runs (24 atoms, 72 k-points, spin-polarised): from 76 s (bands at 40 k-points) to 6.3 min (bands at 320 k-points) on 16 vCPUs (AMD EPYC), summing to 27 min.", "BoltzTraP2, band interpolation and Boltzmann transport (24 atoms, 20 bands, 591 irreducible k-points): 21 s on 4 vCPUs (Intel Xeon).", "Together these used 7.3 vCPU-hours."]}}